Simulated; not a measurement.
{"material": "amorphous SiO₂/largely crystalline HfO₂ with an oxide layer of 50% Nb and 50% W", "family": "dipole layers between amorphous silica and largely crystalline hafnia", "design": {"dopant": "W", "codopant": "Nb", "share": 50}, "added_cations_1e14_per_cm2": {"Nb": 3.63, "W": 3.63}, "method": "Learned potentials made this structure. NEP89 quenched the two films, and PET-MAD relaxed them, and then, with every mass set to 25 u, melted the middle of the stack at 5000 K, held it at 3200 K for 4.5 ps, cooled it to 1400 K in 9 ps and then to 100 K, and relaxed it. r²SCAN at 500 eV (PAW, Γ point, dipole correction) then relaxed it for up to 12 steps, towards 0.12 eV/Å. Atoms tagged 0 stayed where the potentials put them, and those tagged 2 moved as one body. The undoped stacks' and crystalline oxides' values were calculated beforehand in the DFT code, with the same PAW files. A threshold shift is the vacuum step of a blank, which is the same stack with a layer of HfO₂, less this stack's.", "check_against_measurements": "This method missed its check: for six elements, differences between mean shifts were 0.32 V off, where 0.25 was allowed and predicting no change gives 0.44. That supports a large change's direction, and not its size. The other quantities are unchecked. No measured shift was compared for Nb. No measured shift was compared for W.", "limits": "There is no silicon channel, gate metal or fixed charge, and the layer was put at the interface by hand. The potentials have no explicit long-range electrostatics. PET-MAD's energies favour large dipoles more than r²SCAN's do, so it probably exaggerates differences between layers. The slab's free faces can set its gap. The melt's height is fixed by an assumed volume for each oxide, which the added thickness mostly repeats.", "note": "This is one small glass. Its step scatters from glass to glass by 0.6 to 1.2 V, depending on the layer, so only the mean of many is a prediction. A state's shares are as the DFT code divides it among the atoms, and another division would give other shares.", "zero_of_the_shifts": "The blank only adds HfO₂ to HfO₂, which should shift nothing, yet its vacuum step lies 0.26 ± 0.05 V from that of the stack with no layer, for an unknown cause. So the zero of these shifts is unsure by about that much, and those from the blank were mostly more negative than the measured ones. This layer's mean shift is negative from the blank and positive from the stack with no layer, so the calculation doesn't show which way it moves a threshold.", "threshold_shift_of_all_cells_V": {"mean": -0.251, "standard_error": 0.067, "cells": 125, "mean_from_the_stack_with_no_layer": 0.015}, "left_out_of_the_mean_because": "the gap was under 0.2 eV", "r2SCAN": {"vacuum_step_hafnia_less_silica_eV": -3.253, "slab_gap_eV": 0.024, "highest_filled_state_shares": {"O": 0.96, "Si": 0.04, "Hf": 0.0, "W": 0.0, "Nb": 0.0}, "lowest_empty_state_shares": {"O": 0.35, "Si": 0.0, "Hf": 0.06, "W": 0.59, "Nb": 0.0}, "threshold_shift_V": 1.864, "largest_force_left_eV_per_angstrom": 0.116, "dopants": {"Nb": {"effective_coordination_number": 3.98, "oxygen_bond_angstrom": 1.888, "share_of_its_oxygens_on_Si": 0.19, "share_of_its_oxygens_on_Hf": 0.44}, "W": {"effective_coordination_number": 5.1, "oxygen_bond_angstrom": 1.884, "share_of_its_oxygens_on_Si": 0.05, "share_of_its_oxygens_on_Hf": 0.67}}, "Si_O_Si_bridges": 45, "oxygens_on_one_Si": 6, "O_O_bonds": 0}, "structure_from_the_learned_potentials": {"cell_angstrom": [10.5, 10.5, 30.0], "elements": "O O O Si O O Si Si O O O O O O Si O O Si Si O O O Si O O Si Si Si Si O O O Si Si O O O O O O O O O Si O Si O O O O O O Si Si Si O Si O Si O Si O O Si O Si Si O O O O O O O Hf O O O Hf O O O Hf O O O O Hf Hf Hf O Hf Hf Hf O Hf Hf O Hf O Hf Hf O O O Hf Hf O O O O O Hf O O O Hf O O O Hf Hf O Hf O Hf Hf O O O O O O O O O Hf O O O O O O O W Nb O O O O W Nb W O O O O Nb O Nb O W O O O O O O O O O O O O", "tags": "001010111011001110000110000011110101011110001100110011000111111100001100212122211211121222112121112111212212211112122212222121111112221122221212111111111111111111111111111111", "positions_angstrom": [[1.993, 1.491, 8.735], [4.124, 2.274, 7.338], [1.458, 9.779, 11.978], [9.264, 4.665, 5.814], [8.346, 8.809, 9.796], [5.684, 2.677, 5.307], [4.496, 10.168, 9.384], [3.685, 4.341, 10.945], [8.457, 0.766, 10.224], [8.797, 4.752, 7.369], [8.348, 0.269, 13.223], [0.894, 5.718, 9.449], [2.145, 7.383, 7.799], [10.11, 0.345, 8.491], [6.257, 5.418, 10.58], [9.726, 8.592, 12.238], [3.247, 3.563, 9.622], [0.971, 0.713, 7.728], [4.201, 2.12, 5.733], [4.209, 0.537, 5.371], [8.827, 8.846, 5.824], [4.695, 3.276, 11.652], [8.713, 10.197, 9.059], [0.707, 1.694, 6.445], [6.186, 9.282, 5.803], [2.077, 8.446, 6.566], [9.853, 7.606, 6.134], [4.667, 9.713, 6.191], [4.749, 1.686, 11.409], [7.256, 2.707, 13.856], [6.606, 4.923, 12.112], [6.775, 4.481, 9.334], [0.854, 7.152, 8.763], [9.491, 2.02, 10.513], [7.365, 2.613, 7.438], [4.648, 5.573, 10.524], [4.688, 10.034, 7.78], [2.956, 10.032, 9.944], [2.68, 4.176, 16.234], [0.705, 8.217, 10.026], [4.938, 1.169, 9.869], [10.065, 7.369, 7.76], [2.804, 2.816, 5.16], [7.881, 3.848, 8.356], [6.13, 1.208, 12.133], [7.616, 1.618, 12.697], [1.689, 9.894, 7.17], [1.978, 3.761, 7.437], [0.562, 1.438, 10.822], [6.901, 6.838, 10.295], [3.549, 8.567, 5.89], [7.71, 10.076, 7.827], [2.003, 0.462, 11.023], [1.88, 5.737, 13.073], [2.926, 2.761, 8.306], [8.186, 3.61, 5.141], [1.425, 3.113, 6.051], [5.564, 9.104, 10.011], [8.41, 9.174, 12.942], [5.896, 9.36, 15.234], [6.942, 8.419, 10.525], [8.756, 2.488, 11.898], [0.692, 4.972, 13.832], [0.72, 8.376, 11.649], [9.304, 6.249, 5.398], [7.235, 2.443, 5.816], [7.643, 9.903, 6.216], [7.726, 0.898, 5.525], [9.075, 3.129, 9.366], [2.508, 4.789, 11.92], [0.268, 4.088, 5.481], [0.856, 7.983, 5.582], [8.199, 4.914, 24.806], [9.29, 8.454, 21.219], [1.655, 3.162, 24.43], [5.975, 6.227, 15.023], [8.197, 1.415, 24.802], [0.184, 10.163, 23.045], [9.57, 8.412, 23.332], [4.016, 1.457, 21.234], [9.217, 3.306, 19.116], [0.182, 3.164, 23.043], [0.126, 4.922, 19.495], [0.946, 10.219, 19.46], [9.275, 4.914, 21.139], [2.906, 10.17, 22.847], [4.04, 8.476, 20.986], [1.656, 10.163, 24.433], [1.656, 6.661, 24.426], [6.906, 6.662, 24.434], [4.992, 5.122, 17.236], [2.73, 3.166, 20.755], [4.322, 8.414, 23.329], [2.603, 10.268, 20.742], [2.95, 8.414, 24.799], [9.77, 5.15, 15.236], [5.343, 4.788, 19.189], [6.749, 8.321, 21.013], [6.902, 3.162, 24.431], [6.678, 3.158, 18.823], [7.822, 3.184, 20.657], [0.038, 1.533, 19.568], [0.507, 1.413, 24.859], [9.572, 6.823, 19.409], [2.95, 4.912, 24.797], [9.57, 1.413, 23.331], [8.483, 2.67, 17.048], [5.759, 8.416, 24.859], [5.432, 3.161, 23.041], [7.679, 0.992, 16.559], [6.753, 4.918, 20.772], [1.362, 8.252, 20.711], [7.698, 10.192, 20.803], [2.908, 6.664, 22.843], [4.938, 8.642, 17.852], [5.434, 6.664, 23.044], [4.317, 1.412, 23.331], [0.509, 4.915, 24.856], [8.595, 6.515, 16.343], [8.158, 10.163, 22.848], [6.905, 10.163, 24.431], [9.568, 4.913, 23.332], [8.2, 8.413, 24.804], [5.124, 1.4, 19.318], [0.509, 8.41, 24.857], [2.73, 6.534, 20.732], [7.949, 6.622, 20.742], [2.158, 1.463, 16.183], [10.192, 3.159, 15.753], [9.2, 1.412, 21.105], [6.696, 1.481, 20.816], [8.156, 6.663, 22.848], [0.184, 6.662, 23.037], [5.758, 4.912, 24.856], [1.49, 1.543, 21.009], [0.304, 5.122, 17.318], [4.321, 4.912, 23.327], [5.756, 1.412, 24.857], [2.903, 3.158, 22.844], [2.948, 1.414, 24.807], [4.04, 4.889, 21.156], [8.154, 3.166, 22.847], [1.474, 4.844, 21.01], [5.436, 10.164, 23.038], [1.318, 6.76, 17.084], [7.315, 7.574, 15.658], [6.211, 10.015, 19.381], [8.428, 5.544, 13.822], [1.667, 6.237, 18.993], [5.125, 1.054, 17.361], [5.384, 8.164, 19.469], [6.886, 4.548, 13.952], [10.375, 8.635, 19.59], [1.445, 7.156, 12.43], [4.064, 3.201, 19.218], [7.099, 8.748, 12.1], [3.59, 0.101, 19.183], [1.279, 2.764, 16.809], [10.283, 1.584, 17.599], [6.268, 10.196, 16.758], [7.416, 8.667, 17.204], [4.093, 5.159, 15.615], [3.011, 6.868, 16.661], [4.972, 3.946, 14.684], [0.557, 8.274, 17.864], [8.349, 8.428, 14.384], [4.214, 6.617, 19.378], [7.859, 4.107, 15.898], [3.13, 5.931, 14.189], [3.207, 1.248, 11.815], [6.619, 6.793, 19.098], [1.334, 3.148, 18.99], [0.527, 6.901, 15.51], [9.06, 9.911, 19.262]]}, "structure_after_r2SCAN": {"cell_angstrom": [10.5, 10.5, 30.0], "elements": "O O O Si O O Si Si O O O O O O Si O O Si Si O O O Si O O Si Si Si Si O O O Si Si O O O O O O O O O Si O Si O O O O O O Si Si Si O Si O Si O Si O O Si O Si Si O O O O O O O Hf O O O Hf O O O Hf O O O O Hf Hf Hf O Hf Hf Hf O Hf Hf O Hf O Hf Hf O O O Hf Hf O O O O O Hf O O O Hf O O O Hf Hf O Hf O Hf Hf O O O O O O O O O Hf O O O O O O O W Nb O O O O W Nb W O O O O Nb O Nb O W O O O O O O O O O O O O", "tags": "001010111011001110000110000011110101011110001100110011000111111100001100212122211211121222112121112111212212211112122212222121111112221122221212111111111111111111111111111111", "positions_angstrom": [[1.993, 1.491, 8.735], [4.124, 2.274, 7.338], [1.444, 9.909, 11.927], [9.264, 4.665, 5.814], [8.375, 8.85, 9.817], [5.684, 2.677, 5.307], [4.533, 10.199, 9.377], [3.708, 4.393, 10.908], [8.473, 0.814, 10.221], [8.797, 4.752, 7.369], [8.4, 0.367, 13.159], [0.92, 5.767, 9.522], [2.145, 7.383, 7.799], [10.11, 0.345, 8.491], [6.273, 5.46, 10.561], [9.784, 8.635, 12.231], [3.234, 3.563, 9.632], [0.971, 0.713, 7.728], [4.201, 2.12, 5.733], [4.209, 0.537, 5.371], [8.827, 8.846, 5.824], [4.739, 3.342, 11.614], [8.711, 10.231, 9.056], [0.707, 1.694, 6.445], [6.186, 9.282, 5.803], [2.077, 8.446, 6.566], [9.853, 7.606, 6.134], [4.667, 9.713, 6.191], [4.778, 1.75, 11.378], [7.324, 2.824, 13.827], [6.593, 5.004, 12.13], [6.802, 4.486, 9.364], [0.854, 7.152, 8.763], [9.514, 2.078, 10.479], [7.365, 2.613, 7.438], [4.668, 5.616, 10.462], [4.688, 10.034, 7.78], [3.002, 10.087, 9.952], [2.826, 4.63, 16.256], [0.71, 8.306, 9.964], [4.994, 1.202, 9.857], [10.065, 7.369, 7.76], [2.804, 2.816, 5.16], [7.881, 3.848, 8.356], [6.146, 1.291, 12.15], [7.646, 1.711, 12.65], [1.689, 9.894, 7.17], [1.978, 3.761, 7.437], [0.58, 1.543, 10.785], [6.929, 6.876, 10.311], [3.549, 8.567, 5.89], [7.71, 10.076, 7.827], [2.025, 0.565, 10.964], [2.022, 5.943, 13.016], [2.926, 2.761, 8.306], [8.186, 3.61, 5.141], [1.425, 3.113, 6.051], [5.594, 9.141, 10.028], [8.472, 9.268, 12.891], [6.055, 9.761, 15.275], [6.972, 8.457, 10.529], [8.767, 2.587, 11.851], [0.837, 5.294, 13.875], [0.764, 8.489, 11.569], [9.304, 6.249, 5.398], [7.235, 2.443, 5.816], [7.643, 9.903, 6.216], [7.726, 0.898, 5.525], [9.099, 3.155, 9.327], [2.598, 4.878, 11.951], [0.268, 4.088, 5.481], [0.856, 7.983, 5.582], [8.238, 5.442, 24.769], [9.35, 8.989, 21.168], [1.694, 3.69, 24.393], [5.975, 6.621, 15.044], [8.236, 1.943, 24.765], [0.222, 10.691, 23.008], [9.609, 8.94, 23.294], [4.08, 1.985, 21.208], [9.237, 3.716, 19.005], [0.22, 3.692, 23.006], [0.177, 5.387, 19.413], [1.075, 10.688, 19.427], [9.331, 5.383, 21.074], [2.945, 10.698, 22.81], [4.133, 9.062, 20.973], [1.695, 10.691, 24.396], [1.695, 7.189, 24.389], [6.945, 7.19, 24.397], [5.038, 5.622, 17.285], [2.759, 3.661, 20.706], [4.361, 8.942, 23.292], [2.713, 10.777, 20.684], [2.989, 8.942, 24.762], [9.836, 5.534, 15.152], [5.349, 5.309, 19.246], [6.817, 8.839, 20.973], [6.942, 3.69, 24.394], [6.62, 3.7, 18.963], [7.873, 3.696, 20.616], [0.107, 1.968, 19.543], [0.546, 1.941, 24.822], [9.619, 7.301, 19.366], [2.989, 5.44, 24.76], [9.608, 1.941, 23.294], [8.786, 2.973, 16.914], [5.798, 8.944, 24.822], [5.471, 3.689, 23.004], [7.934, 1.295, 16.54], [6.812, 5.458, 20.813], [1.443, 8.725, 20.683], [7.802, 10.709, 20.755], [2.947, 7.192, 22.806], [5.019, 9.144, 17.838], [5.473, 7.192, 23.007], [4.356, 1.94, 23.294], [0.548, 5.443, 24.819], [8.577, 6.789, 16.336], [8.196, 10.691, 22.811], [6.944, 10.691, 24.394], [9.607, 5.441, 23.294], [8.239, 8.941, 24.767], [5.231, 1.951, 19.276], [0.548, 8.938, 24.82], [2.717, 7.036, 20.685], [8.02, 7.125, 20.692], [2.403, 1.916, 16.201], [10.38, 3.555, 15.691], [9.27, 1.963, 21.106], [6.773, 1.97, 20.812], [8.195, 7.191, 22.811], [0.223, 7.19, 23.0], [5.797, 5.44, 24.819], [1.543, 2.03, 20.986], [0.371, 5.577, 17.257], [4.36, 5.44, 23.29], [5.795, 1.94, 24.82], [2.942, 3.686, 22.807], [2.988, 1.942, 24.77], [4.076, 5.39, 21.12], [8.193, 3.694, 22.81], [1.506, 5.351, 20.971], [5.475, 10.692, 23.001], [1.341, 7.23, 16.992], [7.338, 7.929, 15.703], [6.323, 10.52, 19.33], [8.501, 5.706, 13.71], [1.712, 6.7, 18.927], [5.389, 1.573, 17.342], [5.457, 8.68, 19.464], [6.988, 4.658, 13.939], [10.464, 9.134, 19.525], [1.603, 7.328, 12.33], [4.067, 3.705, 19.174], [7.144, 8.794, 12.108], [3.676, 0.666, 19.123], [1.511, 3.224, 16.77], [10.521, 1.994, 17.555], [6.446, 10.61, 16.79], [7.547, 9.053, 17.24], [4.286, 5.602, 15.581], [3.028, 7.336, 16.56], [5.112, 4.247, 14.797], [0.607, 8.759, 17.793], [8.415, 8.602, 14.38], [4.239, 7.186, 19.396], [7.968, 4.37, 15.806], [3.281, 6.2, 14.118], [3.228, 1.342, 11.777], [6.654, 7.276, 19.086], [1.386, 3.634, 18.98], [0.52, 7.342, 15.436], [9.189, 10.54, 19.246]]}, "run_times": ["melt and quench of 2 cells with the learned potential PET-MAD, 64 runs (174 atoms): 2,181 to 5,642 s each on 4 vCPUs (AMD EPYC, Intel Xeon).", "r²SCAN relaxation, 128 runs (174 atoms): 111 to 949 s each on 16 vCPUs (AMD EPYC, Intel Xeon).", "HSE06 single point, 4 runs (174 atoms): 442 to 530 s each on 16 vCPUs (AMD EPYC)."]}